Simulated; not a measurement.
{"formula": "Sr3Fe2O5", "space_group": "Immm", "property": "surface energy and band edges", "of": {"face": "(0 1 1)", "termination": "half a plane of O, with Fe at 0.38 Å, O at 0.75 Å and Sr at 1.22 Å beneath it as cut"}, "method": {"name": "r²SCAN+U (U = 2.5 eV on Fe) on a slab", "program": "dft", "known_error": "Magnets with a gap are untested, and on ten faces of other crystals ionisation energies were on average 0.8 eV too low in r²SCAN and 0.4 eV off in HSE06, and up to 1.7 and 1.1 too low. No slab in those tests had a U."}, "notes": ["The slab was started in the crystal's magnetic order, and no other was tried at the face.", "The band edges are the crystal's own, and leave out the face's states in the gap.", "The moments are sizes, for each element's outermost atoms, however deep those lie. Each is within a sphere whose radius is about 0.4 of its atom's shortest bond, so a change in that bond at the face changes the value by that alone.", "The cut leaves half of one plane on each side, and a face that ends in a whole plane can have very different values.", "The slab is bare and stoichiometric. A learned potential (PET-OMat) chose its cut and starting positions, from which r²SCAN+U relaxed it, with its middle held. A reconstruction may have been missed.", "The remaining notes are on the crystal's structure and ground state.", "In our tests on oxides, the gap in r²SCAN with a U missed measured ones by 0.5 eV on average, and was about as often too wide as too narrow.", "r²SCAN+U can choose the wrong magnetic order, or give one to a crystal that really has none."], "caution": "Some of these results are doubtful; see the notes after them.", "values": {"surface_energy_J_per_m2": 0.92, "ionisation_energy_eV": 4.4, "electron_affinity_eV": 2.95, "gap_at_face_eV": 1.34, "filled_surface_states_above_valence_top_eV": 0.1, "tensile_surface_stress_averaged_over_directions_N_per_m": -0.1, "outer_atoms_move_out_from_slab_middle_A": {"O": 0.09}, "moment_within_spheres_of_topmost_atoms_μB": {"Fe": 3.17}, "their_moment_within_spheres_in_the_crystal_μB": {"Fe": 3.37}}, "structure": {"cell": {"a": 3.502, "b": 3.971, "c": 20.945}, "sites": [["Sr", "2a", 0, 0, 0], ["Sr", "4i", 0, 0, 0.1878], ["Fe", "4i", 0, 0, 0.4036], ["O", "2c", 0.5, 0.5, 0], ["O", "4i", 0, 0, 0.3073], ["O", "4j", 0.5, 0, 0.0955]], "relaxed_in": "r²SCAN+U (U = 2.5 eV on Fe)", "starting_structure": "a calculated one from the Materials Project", "slab": {"atoms": 100, "thickness_A": 19.5, "surface_cell": {"a": 7.0, "b": 10.8, "gamma": 80.7}}}, "ground_state": {"method": "r²SCAN+U", "program": "dft", "energy_above_hull_meV_per_atom": 15, "magnetic_order": "antiferromagnetic"}, "notes_on_the_results": {"notes": ["Those differ slightly, which adds to the error of any difference between the runs, and can by itself fail a check.", "Relaxing forms new Fe–O bonds of 1.88 Å in place of severed ones.", "It moves O atoms by up to 2.1 Å, so the values are of a face that has rearranged, and may no longer end as it was cut.", "A calculation of the band edges in HSE06 failed.", "The cut breaks 16.1 Sr–O (2.65 Å) and 8.0 Fe–O (1.99 to 2.02 Å) bonds per nm², for the two new faces together.", "In the slab's middle, the orbitals that have a U started from the crystal's own filling. Near its faces they went on from a thinner slab's, which had started from that too. The free atoms were slightly shaken. Some or all of the outer Fe ions ended in another filling than the crystal's. The outer ions' other fillings weren't searched, and one may lie lower.", "Another cut of this face gives 1.18 J/m².", "The remaining notes are on the crystal's structure and ground state.", "The lowest calculated mixture of competing phases rests on the fitted energy of Fe, with which that metal's compounds are usually off by 0.1 eV for each of its atoms, and seldom by over 0.3. Alloys and other metal-rich compounds of Fe are left out in r²SCAN+U, and one of them might lower the mixture."]}, "run_times": {"this_property": ["The learned potential PET-OMat, first guess at the structure, which DFT may not use (20 atoms): 10 s on 4 vCPUs (Intel Xeon).", "The learned potential PET-OMat, screening and relaxations of candidate slabs, 4 runs: from 50 s (at most 96 atoms, 1 face) to 6.8 min (at most 200 atoms, 4 faces) on 16 vCPUs, summing to 11 min.", "r²SCAN+U relaxation in a fixed cell, 13 runs (spin-polarised): from 29 s (20 atoms, 42 k-points, 5 steps) to 6.7 min (100 atoms, 6 k-points, cell with vacuum, 6 steps) on 16 vCPUs (AMD EPYC), summing to 33 min.", "r²SCAN+U single point, 16 runs (spin-polarised): from 12 s (20 atoms, 48 k-points) to 4.8 min (100 atoms, 12 k-points, cell with vacuum) on 16 vCPUs (AMD EPYC), summing to 21 min.", "r²SCAN+U single point, 3 runs (20 atoms, spin-polarised): from 26 s (9 k-points, cell with vacuum) to 27 s (42 k-points) on 4 vCPUs (AMD EPYC), summing to 79 s.", "r²SCAN+U single point with band energies, 5 runs (spin-polarised, cell with vacuum): from 3.3 min (40 atoms, 16 k-points, bands at 38 k-points) to 7.3 min (100 atoms, 12 k-points, bands at 17 k-points) on 16 vCPUs (AMD EPYC), summing to 30 min.", "r²SCAN+U single point with band energies (20 atoms, 32 k-points, bands at 1 k-point, spin-polarised): 25 s on 4 vCPUs (AMD EPYC).", "HSE06 single point with band energies (20 atoms, 32 k-points, bands at 4 k-points, spin-polarised): 36 s on 16 vCPUs (AMD EPYC 9R45).", "HSE06 single point (20 atoms, 9 k-points, spin-polarised, cell with vacuum): 13 min on 16 vCPUs (AMD EPYC).", "HSE06 single point, 2 runs (60 atoms, spin-polarised, cell with vacuum): 91 min (4 k-points) and 95 min (6 k-points) on 32 vCPUs (AMD EPYC).", "HSE06 single point, unfinished, 2 runs (60 atoms, 4 k-points, spin-polarised, cell with vacuum): 6.7 to 10 h each on 16 vCPUs (AMD EPYC).", "r²SCAN+U relaxation in a fixed cell, with its SCF unconverged (60 atoms, 6 k-points, spin-polarised, cell with vacuum): 16 min on 16 vCPUs (AMD EPYC).", "r²SCAN+U relaxation in a fixed cell (60 atoms, 6 k-points, spin-polarised, cell with vacuum, 20 steps): 1.7 h on 32 vCPUs (AMD EPYC).", "HSE06 single point, with its SCF unconverged (60 atoms, 4 k-points, spin-polarised, cell with vacuum): 18 min on 16 vCPUs (AMD EPYC).", "Together these used 458 vCPU-hours.", "These runs were for 5 cuts of its faces together."]}}